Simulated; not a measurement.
{"formula": "RuAs2", "space_group": "Pnnm", "property": "infrared spectrum", "method": {"name": "r²SCAN, from the harmonic vibrations at Γ and the Born charges", "program": "dft", "known_error": "In our tests of r²SCAN on 200 measured infrared and Raman lines of 41 crystals, half of the frequencies were within 1.6% and nine in ten within 7%, soft ones worst, but no intensity was compared with a measurement."}, "notes": ["By symmetry, the optical modes are 2Ag + 2B1g + B2g + B3g, seen in Raman spectra alone; B1u + 3B2u + 3B3u, seen in infrared spectra alone; and 2Au, seen in neither.", "The lines are at their harmonic, transverse frequencies. Stability away from Γ wasn't calculated. Only some are described one by one, mostly the strongest. Intensities are areas, averaged over directions and for a mole of the formula as it's written. A relative one has the largest as 100, and is null where symmetry forbids the line. Brackets give the direction of the field that is absorbed. Only the main shares of the kinetic energy are given. A line with no motion named may still stretch bonds."], "structure": {"cell": {"a": 5.435, "b": 6.202, "c": 3.001}, "sites": [["Ru", "2a", 0, 0, 0], ["As", "4g", 0.1708, 0.3667, 0]], "relaxed_in": "r²SCAN", "starting_structure": "a measured one from the Crystallography Open Database"}, "values": {"infrared_active_lines": 7, "strongest_line_cm-1": 203, "its_intensity_km_per_mol": 751, "total_intensity_km_per_mol": 1783, "highest_polar_longitudinal_frequency_cm-1": 311, "lines": [{"frequency_cm-1": 134, "symmetry": "Au", "relative_intensity": null, "raman_active": false, "kinetic_energy": "As 95%"}, {"frequency_cm-1": 155, "symmetry": "B2u (∥ b)", "relative_intensity": 6, "raman_active": false, "kinetic_energy": "As 79%, Ru 21%"}, {"frequency_cm-1": 178, "symmetry": "B3u (∥ a)", "relative_intensity": 9, "raman_active": false, "kinetic_energy": "As 78%, Ru 22%"}, {"frequency_cm-1": 203, "symmetry": "B1u (∥ c)", "relative_intensity": 100, "raman_active": false, "kinetic_energy": "Ru 60%, As 40%", "motion": "stretches Ru–As"}, {"frequency_cm-1": 217, "symmetry": "B2u (∥ b)", "relative_intensity": 14, "raman_active": false, "kinetic_energy": "Ru 80%, As 20%", "motion": "stretches Ru–As"}, {"frequency_cm-1": 263, "symmetry": "B3u (∥ a)", "relative_intensity": 67, "raman_active": false, "kinetic_energy": "Ru 50%, As 50%", "motion": "stretches Ru–As"}, {"frequency_cm-1": 280, "symmetry": "B2u (∥ b)", "relative_intensity": 39, "raman_active": false, "kinetic_energy": "Ru 58%, As 42%", "motion": "stretches Ru–As"}, {"frequency_cm-1": 303, "symmetry": "B1g", "relative_intensity": null, "raman_active": true, "kinetic_energy": "As 100%", "motion": "stretches Ru–As"}], "all_absorbing_lines_cm-1": [155, 178, 203, 217, 218, 263, 280], "their_relative_intensities": [6, 9, 100, 14, 2, 67, 39]}, "ground_state": {"method": "r²SCAN", "program": "dft", "energy_above_hull_meV_per_atom": 0, "magnetic_order": "none"}, "notes_on_the_results": {"notes": ["The Born charges, as means over directions and each element's atoms, are −6.01 for Ru and 3.00 for As.", "The remaining notes are on the crystal's structure and ground state.", "At its size, the gap in r²SCAN is typically 20 to 40% too narrow, by our tests, and can be under half the real one."]}, "run_times": {"this_property": ["r²SCAN DFPT Γ-point phonons, permittivity and Born charges with their ground state (6 atoms, 224 k-points, 896-point k-mesh for the field's response in a reduced basis): 5.6 min on 16 vCPUs (Intel Xeon)."]}}